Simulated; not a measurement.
{"material": "amorphous Ti₇₂Nb₂₈ oxide", "nominal_atomic_percent": {"Nb": 8.92, "O": 68.15, "Ti": 22.93}, "how_its_cells_were_made": "The learned potential PET-MAD-S 1.6 cooled 6 melts of about 100 atoms (starting temperature 3400 to 3700 K) at 74 to 82 K/ps, with its pressure corrected to DFT's, to 45% of their starting temperature, and then to 300 K in a few ps. VASP, in r²SCAN+rVV10 without spin, then relaxed each glass's atoms and volume at 0 K. Springs kept the hot anions from pairing. So fast a quench leaves more disorder than a real glass has, and the composition may really crystallise or unmix.", "cell": "Number 4 of 6. One cell's values scatter about the glass's.", "atoms_in_the_cell": {"Nb": 10, "O": 71, "Ti": 23}, "structure": {"method": "A learned potential's quench, last relaxed in r²SCAN+rVV10 by our DFT code.", "cubic_cell_side_angstrom": 10.917, "positions_angstrom": {"Nb": [[0.98, 0.69, 6.86], [4.86, 1.63, 7.25], [3.2, 5.01, 1.83], [1.02, 5.59, 9.53], [6.35, 6.56, 8.86], [8.4, 8.94, 8.18], [10.22, 3.11, 5.37], [1.65, 0.57, 3.55], [5.76, 10.61, 2.56], [10.61, 6.0, 3.69]], "O": [[0.43, 1.69, 2.73], [7.44, 5.42, 7.74], [7.69, 3.76, 2.28], [1.99, 0.92, 10.63], [5.87, 8.83, 2.11], [0.09, 10.38, 4.17], [2.28, 3.47, 1.39], [10.09, 9.07, 9.03], [1.62, 10.5, 8.33], [3.89, 9.51, 9.7], [3.29, 8.78, 7.0], [5.56, 0.53, 8.82], [4.33, 10.52, 3.77], [9.9, 1.23, 6.49], [7.94, 7.22, 9.7], [0.62, 7.56, 2.68], [5.34, 5.62, 6.03], [5.7, 3.25, 7.59], [7.29, 9.63, 9.67], [0.06, 9.88, 6.64], [5.79, 1.84, 2.65], [4.38, 0.19, 1.13], [4.31, 7.19, 8.48], [7.93, 5.11, 0.23], [4.86, 4.36, 1.18], [6.85, 10.71, 0.81], [6.41, 3.66, 4.5], [9.17, 3.57, 6.97], [10.23, 3.95, 3.61], [1.03, 7.67, 6.75], [8.83, 2.06, 4.44], [2.97, 1.71, 7.74], [2.02, 10.29, 2.14], [10.67, 5.14, 5.62], [5.5, 7.53, 10.65], [4.87, 10.53, 6.61], [3.4, 6.84, 2.76], [6.91, 1.36, 6.38], [0.97, 2.34, 5.51], [8.47, 0.84, 8.95], [3.92, 2.74, 9.93], [8.24, 9.96, 6.66], [7.28, 0.12, 3.78], [9.09, 6.05, 2.6], [10.28, 3.8, 0.98], [8.94, 7.44, 7.18], [2.94, 6.26, 5.47], [8.11, 5.3, 5.29], [3.02, 1.87, 3.37], [10.47, 5.56, 8.35], [0.48, 1.93, 8.37], [2.82, 8.54, 0.74], [6.8, 2.47, 10.58], [8.62, 1.66, 1.44], [8.36, 8.15, 1.14], [1.8, 7.61, 9.23], [10.71, 6.4, 10.88], [4.84, 8.15, 4.87], [4.49, 2.08, 5.48], [2.82, 5.97, 0.1], [1.28, 3.82, 9.95], [6.36, 8.26, 7.8], [9.23, 3.27, 9.66], [10.15, 7.53, 4.75], [6.09, 6.16, 3.35], [2.26, 5.36, 8.07], [5.41, 5.09, 9.49], [2.24, 8.79, 4.39], [1.26, 5.17, 2.82], [2.28, 0.16, 5.51], [3.94, 4.48, 3.61]], "Ti": [[2.2, 8.27, 2.55], [9.53, 2.2, 8.32], [0.43, 8.85, 5.08], [8.13, 0.54, 5.55], [2.69, 6.84, 7.12], [3.61, 7.53, 10.27], [6.54, 4.39, 6.26], [6.98, 0.62, 9.97], [7.44, 5.11, 3.56], [7.71, 2.01, 2.9], [6.86, 8.76, 0.46], [4.5, 6.42, 4.44], [0.57, 3.44, 2.18], [3.83, 9.59, 5.31], [4.6, 2.74, 3.81], [2.19, 2.26, 9.47], [8.99, 6.53, 0.47], [8.56, 3.34, 0.47], [5.33, 3.61, 10.51], [0.8, 8.9, 8.22], [9.3, 5.69, 6.93], [4.74, 9.29, 8.07], [3.01, 10.45, 0.36]]}}, "density": {"method": "The volume that VASP's r²SCAN+rVV10 gave after the learned potential's quench.", "known_error": "It was 4% from the measured density (root mean square) in 45 oxide glasses and dense films.", "g_per_cm3": 4.04}, "thermal_conductivity": {"method": "Calculated by the harmonic theory of Allen and Feldman, in r²SCAN+rVV10 without spin, by our plane-wave PAW DFT code. That relaxed the cell's atoms again at its volume, to 0.003 eV/Å, and found its force constants by perturbation theory, at 500 eV and Γ. They were interpolated to 4×4×4 wavevectors, with the long-ranged forces of the Born charges. A mode's diffusivity sums its couplings to the others by the heat flux, and we gave that sum's delta function a Gaussian's standard deviation of 1.1 meV, which is four spacings of the lower half of the modes. The modes have Bose–Einstein statistics, and the structure is frozen at every temperature. Anharmonicity, the long free paths of sound waves, any electrons' heat and a film's interfaces are left out.", "known_error": "It usually reads low, and it failed its check on films. For about 55 bulk oxide glasses at room temperature, it gave a median 0.8 of the measured value, and 0.65 to 1.1 for eight in ten. About a quarter of those were measured as diffusivities, which we multiplied by our own heat capacities. For 19 oxide and nitride films the median was 0.8 too, but that range was 0.5 to 1.6, and it predicted the changes between one laboratory's films no better than assuming none. In–Zn and In–Ga–Zn oxides read 0.45 to 0.75, and no oxide of Hf or Zr could be checked. Other temperatures are nearly unchecked, and the cold values can be much lower still, as Si₃N₄'s was at 100 K.", "at_300_k_w_per_m_k": 0.965, "along_x_y_and_z_at_300_k_w_per_m_k": [0.888, 1.01, 0.998], "by_temperature_w_per_m_k": {"100 K": 0.452, "150 K": 0.644, "200 K": 0.786, "250 K": 0.889, "300 K": 0.965, "400 K": 1.06, "500 K": 1.12, "600 K": 1.15}}, "dielectric_response": {"method": "Perturbation theory in r²SCAN+rVV10 by our DFT code, on a shifted 2×2×2 mesh, with the ions' part from the harmonic modes at Γ. One soft mode can dominate that part in a cell.", "known_error": "These weren't themselves checked against measurements. In 356 oxide cells both constants were a median 2% above those of a method in VASP, whose static constant erred by about 25% against measured oxides. That one was 1.6 to 1.8 times too high for five of nine films with much La or Zr, and only 0.4 to 0.6 of the four highest measured constants, those of Nb₂O₅, SrTa₂O₆, LaLuO₃ and a bismuth borate.", "electronic_dielectric_constant": 5.1, "static_dielectric_constant": 28.3, "mean_born_charges_e": {"Nb": 6.52, "O": -2.59, "Ti": 5.17}}, "run_times": ["r²SCAN+rVV10 relaxation, perturbation theory with a field and Allen–Feldman sums in our DFT code (104 atoms): 582 s on 16 vCPUs (AMD EPYC)."]}